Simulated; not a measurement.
{"material": "amorphous SiO₂/largely crystalline HfO₂ with an oxide layer of 75% Eu and 25% U", "family": "dipole layers between amorphous silica and largely crystalline hafnia", "design": {"dopant": "Eu", "codopant": "U", "share": 25}, "added_cations_1e14_per_cm2": {"Eu": 5.44, "U": 1.81}, "method": "Learned potentials made this structure. NEP89 quenched the two films, and PET-MAD relaxed them, and then, with every mass set to 25 u, melted the middle of the stack at 5000 K, held it at 3200 K for 4.5 ps, cooled it to 1400 K in 9 ps and then to 100 K, and relaxed it. r²SCAN in VASP at 420 eV (PAW, Γ point, dipole correction) then relaxed it for up to 12 steps, towards 0.12 eV/Å. Atoms tagged 0 stayed where the potentials put them, and those tagged 2 moved as one body. A threshold shift is the vacuum step of a blank, which is the same stack with a layer of HfO₂, less this stack's. The learned potential is poor for open 4f shells, so it melted Y in place of Eu, and only the DFT relaxation tells the two apart. There Eu is trivalent, with its 4f electrons held in the core, so their levels are left out of the gap. Our DFT code has no PAW file of Eu, Gd or Yb with 4f in the core, so VASP calculated these cells. The undoped ones are our DFT code's.", "check_against_measurements": "This method missed its check: for six elements, differences between mean shifts were 0.32 V off, where 0.25 was allowed and predicting no change gives 0.44. That supports a large change's direction, and not its size. The other quantities are unchecked. No measured shift was compared for Eu. No measured shift was compared for U.", "limits": "There is no silicon channel, gate metal or fixed charge, and the layer was put at the interface by hand. The potentials have no explicit long-range electrostatics. PET-MAD's energies favour large dipoles more than r²SCAN's do, so it probably exaggerates differences between layers. The slab's free faces can set its gap. The melt's height is fixed by an assumed volume for each oxide, which the added thickness mostly repeats.", "note": "This is one small glass. Its step scatters from glass to glass by 0.6 to 1.2 V, depending on the layer, so only the mean of many is a prediction. A state's shares are of its weight inside VASP's PAW spheres, and another division would give other shares.", "zero_of_the_shifts": "The blank only adds HfO₂ to HfO₂, which should shift nothing, yet its vacuum step lies 0.26 ± 0.05 V from that of the stack with no layer, for an unknown cause. So the zero of these shifts is unsure by about that much, and those from the blank were mostly more negative than the measured ones.", "threshold_shift_of_all_cells_V": {"mean": -0.337, "standard_error": 0.071, "cells": 123, "mean_from_the_stack_with_no_layer": -0.099}, "r2SCAN": {"vacuum_step_hafnia_less_silica_eV": -0.668, "slab_gap_eV": 1.798, "highest_filled_state_shares": {"Si": 0.0, "O": 0.92, "Hf": 0.05, "Eu": 0.01, "U": 0.02}, "lowest_empty_state_shares": {"Si": 0.0, "O": 0.03, "Hf": 0.0, "Eu": 0.01, "U": 0.96}, "threshold_shift_V": -1.165, "largest_force_left_eV_per_angstrom": 0.212, "dopants": {"Eu": {"effective_coordination_number": 5.47, "oxygen_bond_angstrom": 2.31, "share_of_its_oxygens_on_Si": 0.61, "share_of_its_oxygens_on_Hf": 0.32}, "U": {"effective_coordination_number": 3.91, "oxygen_bond_angstrom": 1.973, "share_of_its_oxygens_on_Si": 0.33, "share_of_its_oxygens_on_Hf": 0.11}}, "Si_O_Si_bridges": 37, "oxygens_on_one_Si": 21, "O_O_bonds": 0}, "structure_from_the_learned_potentials": {"cell_angstrom": [10.5, 10.5, 30.0], "elements": "Si O O O O Si O Si O O O O O O O O Si O O O O Si Si O Si Si Si Si O O O O O O O O O Si O O O Si Si O O O Si O Si Si Si Si O O Si O O O O O O O Si Si O O Si Si O Si O O Hf O O O Hf O O Hf O Hf Hf Hf O O O Hf Hf Hf O O O O O O O O O O O Hf O Hf Hf O O O Hf Hf O Hf O Hf O O O O O Hf Hf O O O O O Hf O O O O Hf Hf O Hf O O O O O O O Hf Hf O O Eu Eu Eu O O O Eu O U O O O O O O O Eu U Eu O O", "tags": "11111001100110100000000001110111011111111100100110011011011010110000000121211111112121121212121212212222112111111121222221222111221221112222122211111111111111111111111", "positions_angstrom": [[1.547, 10.12, 11.713], [9.551, 8.249, 15.734], [0.941, 2.746, 14.308], [2.7, 0.408, 12.537], [4.27, 0.245, 10.572], [8.188, 0.898, 6.991], [1.486, 5.811, 5.342], [4.304, 0.313, 12.183], [1.658, 10.311, 10.108], [5.612, 6.841, 7.339], [10.018, 4.666, 8.602], [3.532, 6.616, 12.544], [9.165, 5.842, 13.757], [2.063, 1.444, 7.962], [7.831, 0.856, 12.037], [3.98, 1.221, 6.014], [5.26, 0.381, 6.585], [0.76, 6.857, 7.658], [5.217, 0.581, 8.185], [10.128, 4.132, 6.095], [8.543, 2.496, 7.318], [6.962, 6.324, 8.137], [1.515, 7.2, 6.252], [6.756, 0.891, 6.179], [4.861, 9.972, 9.293], [2.464, 7.585, 13.3], [10.46, 2.159, 11.071], [9.236, 1.195, 17.299], [9.312, 0.175, 6.017], [4.006, 0.876, 15.443], [4.965, 1.591, 12.924], [1.389, 4.879, 12.505], [3.102, 7.544, 6.465], [0.037, 0.478, 11.925], [3.859, 3.332, 14.589], [8.864, 0.272, 15.976], [6.245, 9.326, 9.88], [1.269, 4.624, 17.16], [9.45, 3.044, 11.903], [10.258, 1.529, 9.567], [6.423, 5.648, 9.493], [5.131, 8.533, 14.02], [1.259, 4.335, 6.056], [4.125, 8.691, 8.6], [1.513, 5.509, 9.977], [7.865, 5.227, 7.272], [2.407, 1.551, 6.332], [8.75, 9.258, 10.688], [9.664, 9.705, 15.022], [0.943, 5.465, 8.479], [9.067, 4.085, 7.351], [7.762, 9.161, 9.336], [5.783, 0.282, 18.594], [0.387, 9.993, 7.882], [8.894, 10.206, 12.027], [0.09, 4.802, 16.118], [1.448, 0.438, 5.636], [5.932, 8.957, 15.364], [5.13, 9.521, 12.721], [7.754, 7.709, 8.57], [1.412, 2.841, 10.923], [8.077, 10.421, 8.336], [4.784, 1.998, 14.559], [2.01, 4.384, 11.098], [0.643, 8.482, 5.699], [5.111, 9.277, 6.26], [0.287, 9.986, 6.258], [4.492, 8.036, 7.143], [2.027, 2.975, 5.598], [0.948, 0.635, 8.883], [1.867, 4.512, 7.559], [0.881, 4.517, 18.8], [8.435, 9.726, 23.119], [6.286, 2.285, 14.972], [4.554, 9.719, 24.605], [6.671, 5.001, 15.359], [9.801, 1.052, 20.551], [8.411, 2.551, 17.209], [3.434, 2.652, 20.964], [7.468, 6.36, 19.236], [3.445, 6.351, 21.025], [4.844, 7.918, 20.566], [0.601, 0.965, 24.216], [2.241, 9.59, 19.197], [7.32, 0.977, 22.836], [6.162, 8.038, 18.894], [3.505, 7.948, 19.017], [5.852, 0.972, 24.23], [9.919, 4.443, 20.437], [3.192, 6.21, 23.125], [3.418, 9.676, 20.921], [1.746, 9.712, 24.643], [0.684, 6.202, 20.687], [4.555, 6.214, 24.607], [1.434, 6.943, 14.329], [1.747, 6.21, 24.644], [9.01, 9.492, 13.496], [7.0, 6.226, 24.657], [1.75, 2.711, 24.643], [8.7, 6.247, 20.969], [4.605, 4.47, 22.642], [0.603, 7.963, 24.22], [4.601, 0.967, 22.644], [0.602, 4.462, 24.219], [2.291, 2.818, 19.217], [4.139, 6.042, 15.712], [4.558, 2.722, 24.599], [2.049, 6.058, 17.26], [7.47, 4.272, 17.152], [10.107, 8.002, 20.491], [0.339, 1.274, 17.495], [4.796, 0.953, 20.455], [1.662, 8.594, 12.215], [5.04, 4.33, 20.444], [9.848, 0.977, 22.632], [5.919, 2.564, 20.44], [9.852, 7.971, 22.637], [4.605, 7.962, 22.647], [9.805, 9.726, 24.59], [5.851, 4.472, 24.232], [8.438, 6.226, 23.125], [8.708, 4.696, 18.919], [7.323, 7.974, 22.839], [7.001, 2.723, 24.652], [6.997, 9.723, 24.649], [8.661, 9.783, 21.032], [2.228, 6.27, 19.373], [5.975, 9.726, 20.921], [2.074, 0.962, 22.828], [9.806, 6.22, 24.598], [8.756, 2.745, 21.018], [8.436, 2.726, 23.121], [3.191, 9.713, 23.126], [0.96, 7.958, 18.846], [7.303, 9.646, 19.422], [8.788, 3.323, 14.526], [9.849, 4.474, 22.636], [2.078, 7.961, 22.835], [7.322, 4.479, 22.841], [2.074, 4.462, 22.83], [5.828, 4.489, 12.727], [9.808, 2.722, 24.592], [5.854, 7.97, 24.234], [3.19, 2.714, 23.121], [5.932, 7.144, 13.641], [7.862, 6.275, 17.166], [1.255, 7.923, 16.249], [1.787, 1.331, 15.818], [4.715, 9.892, 16.935], [8.753, 0.53, 18.76], [8.679, 8.075, 19.119], [3.587, 4.28, 10.903], [4.995, 5.775, 11.031], [2.166, 3.25, 17.093], [10.379, 4.325, 13.921], [6.154, 4.665, 18.577], [0.637, 9.946, 20.392], [0.733, 10.046, 14.979], [2.525, 9.627, 17.13], [3.432, 4.508, 19.224], [3.504, 8.445, 14.328], [3.177, 0.996, 18.96], [7.794, 7.004, 15.151], [4.854, 5.206, 14.301], [7.373, 2.675, 13.085], [5.99, 6.169, 20.689], [0.671, 2.552, 20.344]]}, "structure_after_r2SCAN": {"cell_angstrom": [10.5, 10.5, 30.0], "elements": "Si O O O O Si O Si O O O O O O O O Si O O O O Si Si O Si Si Si Si O O O O O O O O O Si O O O Si Si O O O Si O Si Si Si Si O O Si O O O O O O O Si Si O O Si Si O Si O O Hf O O O Hf O O Hf O Hf Hf Hf O O O Hf Hf Hf O O O O O O O O O O O Hf O Hf Hf O O O Hf Hf O Hf O Hf O O O O O Hf Hf O O O O O Hf O O O O Hf Hf O Hf O O O O O O O Hf Hf O O Eu Eu Eu O O O Eu O U O O O O O O O Eu U Eu O O", "tags": "11111001100110100000000001110111011111111100100110011011011010110000000121211111112121121212121212212222112111111121222221222111221221112222122211111111111111111111111", "positions_angstrom": [[1.375, 10.234, 11.723], [9.286, 8.655, 15.605], [0.605, 3.029, 14.252], [2.567, 0.52, 12.492], [4.181, 0.276, 10.494], [8.188, 0.898, 6.991], [1.486, 5.811, 5.342], [4.146, 0.336, 12.095], [1.592, 10.326, 10.124], [5.612, 6.841, 7.339], [10.018, 4.666, 8.602], [3.205, 6.765, 12.383], [8.936, 6.115, 13.447], [2.063, 1.444, 7.962], [7.715, 0.984, 11.622], [3.98, 1.221, 6.014], [5.26, 0.381, 6.585], [0.76, 6.857, 7.658], [5.217, 0.581, 8.185], [10.128, 4.132, 6.095], [8.543, 2.496, 7.318], [6.962, 6.324, 8.137], [1.515, 7.2, 6.252], [6.756, 0.891, 6.179], [4.861, 9.972, 9.293], [2.138, 7.613, 13.222], [10.412, 2.304, 10.949], [9.065, 1.605, 17.068], [9.312, 0.175, 6.017], [4.023, 0.864, 15.311], [4.936, 1.552, 12.811], [1.225, 4.968, 12.42], [3.102, 7.544, 6.465], [-0.093, 0.633, 11.838], [3.424, 3.181, 14.33], [8.642, 0.704, 15.741], [6.233, 9.314, 9.887], [1.016, 5.028, 16.95], [9.352, 3.204, 11.694], [10.267, 1.601, 9.473], [6.412, 5.673, 9.494], [4.793, 8.45, 13.877], [1.259, 4.335, 6.056], [4.125, 8.691, 8.6], [1.576, 5.558, 9.935], [7.865, 5.227, 7.272], [2.407, 1.551, 6.332], [8.751, 9.253, 10.639], [9.432, 10.082, 14.852], [0.943, 5.465, 8.479], [9.067, 4.085, 7.351], [7.753, 9.158, 9.315], [5.502, 0.661, 18.33], [0.387, 9.993, 7.882], [8.776, 10.36, 11.844], [-0.238, 5.173, 15.985], [1.448, 0.438, 5.636], [5.696, 8.849, 15.166], [4.817, 9.47, 12.613], [7.754, 7.709, 8.57], [1.395, 2.929, 10.87], [8.077, 10.421, 8.336], [4.582, 2.042, 14.387], [2.004, 4.464, 11.11], [0.643, 8.482, 5.699], [5.111, 9.277, 6.26], [0.287, 9.986, 6.258], [4.492, 8.036, 7.143], [2.027, 2.975, 5.598], [0.948, 0.635, 8.883], [1.867, 4.512, 7.559], [0.66, 4.966, 18.596], [8.216, 10.208, 22.82], [5.924, 2.843, 14.733], [4.336, 10.201, 24.306], [6.435, 5.315, 15.241], [9.561, 1.522, 20.272], [8.327, 3.001, 16.962], [3.231, 3.126, 20.691], [7.238, 6.822, 18.979], [3.187, 6.893, 20.739], [4.604, 8.386, 20.286], [0.382, 1.446, 23.917], [1.966, 10.095, 18.942], [7.101, 1.459, 22.536], [5.922, 8.5, 18.572], [3.3, 8.443, 18.68], [5.633, 1.454, 23.93], [9.699, 4.898, 20.191], [2.974, 6.692, 22.826], [3.181, 10.131, 20.624], [1.527, 10.194, 24.344], [0.445, 6.672, 20.421], [4.336, 6.696, 24.307], [1.06, 7.006, 14.218], [1.528, 6.691, 24.344], [8.733, 9.784, 13.368], [6.781, 6.708, 24.358], [1.531, 3.193, 24.343], [8.467, 6.722, 20.691], [4.386, 4.952, 22.342], [0.384, 8.445, 23.921], [4.382, 1.449, 22.345], [0.383, 4.944, 23.92], [2.066, 3.289, 19.001], [3.757, 5.762, 15.466], [4.339, 3.204, 24.299], [1.826, 6.449, 17.041], [7.315, 4.669, 16.999], [9.863, 8.462, 20.222], [0.157, 1.57, 17.329], [4.559, 1.395, 20.162], [1.362, 8.727, 12.24], [4.83, 4.765, 20.168], [9.629, 1.458, 22.333], [5.686, 2.99, 20.156], [9.633, 8.453, 22.337], [4.386, 8.444, 22.348], [9.586, 10.208, 24.291], [5.632, 4.954, 23.932], [8.219, 6.708, 22.825], [8.49, 5.164, 18.689], [7.104, 8.456, 22.54], [6.782, 3.205, 24.352], [6.778, 10.205, 24.349], [8.422, 10.262, 20.748], [1.986, 6.731, 19.121], [5.742, 10.168, 20.65], [1.855, 1.444, 22.529], [9.587, 6.702, 24.298], [8.533, 3.214, 20.731], [8.217, 3.208, 22.821], [2.972, 10.195, 22.827], [0.737, 8.413, 18.611], [7.07, 10.107, 19.163], [8.502, 3.612, 14.261], [9.63, 4.956, 22.336], [1.859, 8.443, 22.536], [7.104, 4.961, 22.541], [1.855, 4.944, 22.53], [5.79, 4.573, 12.554], [9.589, 3.204, 24.293], [5.635, 8.451, 23.934], [2.972, 3.196, 22.822], [5.578, 7.109, 13.344], [7.625, 6.685, 16.941], [0.992, 8.307, 16.061], [1.752, 1.634, 15.653], [4.523, 9.761, 16.886], [8.473, 0.983, 18.5], [8.427, 8.537, 18.864], [3.595, 4.395, 11.071], [4.932, 6.084, 11.012], [1.914, 3.66, 16.895], [10.144, 4.63, 13.797], [5.948, 5.076, 18.37], [0.374, 10.406, 20.126], [0.5, 10.401, 14.731], [2.252, 10.047, 16.905], [3.206, 4.988, 19.001], [3.195, 8.418, 14.318], [2.897, 1.466, 18.723], [7.578, 7.314, 14.85], [4.707, 5.013, 14.145], [7.225, 2.808, 12.756], [5.736, 6.651, 20.392], [0.439, 3.003, 20.098]]}, "run_times": ["melt and quench of 2 cells with the learned potential PET-MAD, 64 runs (167 atoms): 3,577 to 6,317 s each on 4 vCPUs (AMD EPYC, Intel Xeon).", "r²SCAN relaxation in VASP, 128 runs (167 atoms): 1,064 to 16,756 s each on 16 vCPUs (AMD EPYC, Intel Xeon).", "HSE06 single point in VASP, 4 runs (167 atoms): 1,799 to 2,546 s each on 16 vCPUs (AMD EPYC)."]}